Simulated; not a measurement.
{"series": "Loss of NMe2 from Hf(NMe2)3Z as a radical, in the gas", "what_changes": "the ligand Z, which stays", "about": "These values are gathered from the members' own records, and the series may have further members that aren't given here. A pair of members is compared in the methods that have both. The methods disagree on it if two put it in opposite orders, each by more than any stated margin, and it's otherwise too close to tell if one is within that margin. Signs are counted likewise. A percentage is null where the mean size is within the margin. Agreement between methods doesn't show that they're right.", "quantities": [{"quantity": "the reaction's enthalpy at 298 K, in kJ/mol", "methods_and_checks": ["Single points, in Gaussian bases, on PBE0-D3(BJ) structures, with shared vibrational and spin–orbit terms. CCSD(T) is in a triple-zeta basis, with MP2's correction to quadruple zeta. A member may never have been made. The check that follows covers only the members that are marked as within it. On 30 measured transition metals' bond enthalpies (nearly all to F, Cl or methyl, and none of them to Zr or Hf), ωB97M-V is off by a mean of 18 kJ/mol (4.8%), and passes the marks that were set beforehand."], "members": [{"member": "HfCp(NMe2)3 (Z = Cp)", "ωB97M-V": 376.3, "PBE0-D3(BJ)": 357.4, "r²SCAN-D4": 348.9, "ωB97M(2)": 383.1, "CCSD(T)": 381.8}, {"member": "Hf(MeCp)(NMe2)3 (Z = MeCp, methylcyclopentadienyl)", "ωB97M-V": 376.1, "PBE0-D3(BJ)": 357.6, "r²SCAN-D4": 348.8, "ωB97M(2)": 382.9}, {"member": "HfH(NMe2)3 (Z = H)", "ωB97M-V": 413.6, "PBE0-D3(BJ)": 393.3, "r²SCAN-D4": 384.0, "ωB97M(2)": 421.8, "CCSD(T)": 420.7}, {"member": "HfEt(NMe2)3 (Z = Et)", "ωB97M-V": 408.2, "PBE0-D3(BJ)": 386.4, "r²SCAN-D4": 375.7, "ωB97M(2)": 413.7, "CCSD(T)": 412.8}, {"member": "Hf(CF3)(NMe2)3 (Z = CF3, trifluoromethyl)", "note": "By the learned potential, Hf(CF3)(NMe2)2 has a rearranged form, with 1 C–F bond broken, that is about 207 kJ/mol lower. The values are for the intact form.", "ωB97M-V": 418.4, "PBE0-D3(BJ)": 402.0, "r²SCAN-D4": 387.4, "ωB97M(2)": 426.5, "CCSD(T)": 425.8}, {"member": "Hf(SiH3)(NMe2)3 (Z = SiH3, silyl)", "ωB97M-V": 423.3, "PBE0-D3(BJ)": 404.6, "r²SCAN-D4": 395.2, "ωB97M(2)": 433.8, "CCSD(T)": 431.3}, {"member": "HfF(NMe2)3 (Z = F)", "ωB97M-V": 391.6, "PBE0-D3(BJ)": 371.9, "r²SCAN-D4": 363.2, "ωB97M(2)": 396.0, "CCSD(T)": 395.7}, {"member": "HfCl(NMe2)3 (Z = Cl)", "ωB97M-V": 402.8, "PBE0-D3(BJ)": 384.7, "r²SCAN-D4": 376.0, "ωB97M(2)": 409.8, "CCSD(T)": 408.5}, {"member": "HfBr(NMe2)3 (Z = Br)", "ωB97M-V": 405.2, "PBE0-D3(BJ)": 387.7, "r²SCAN-D4": 378.7, "ωB97M(2)": 412.9, "CCSD(T)": 411.9}, {"member": "HfI(NMe2)3 (Z = I)", "ωB97M-V": 409.5, "PBE0-D3(BJ)": 392.6, "r²SCAN-D4": 383.2, "ωB97M(2)": 418.4, "CCSD(T)": 417.3}, {"member": "Hf(NH2)(NMe2)3 (Z = NH2, amido)", "ωB97M-V": 390.1, "PBE0-D3(BJ)": 369.4, "r²SCAN-D4": 359.5, "ωB97M(2)": 394.5, "CCSD(T)": 392.7}, {"member": "Hf(NMe2)4 (Z = NMe2, dimethylamido)", "ωB97M-V": 394.5, "PBE0-D3(BJ)": 374.2, "r²SCAN-D4": 362.5, "ωB97M(2)": 398.0, "CCSD(T)": 396.3}, {"member": "Hf(NMe2)3(NEtMe) (Z = NEtMe, ethylmethylamido)", "ωB97M-V": 399.3, "PBE0-D3(BJ)": 377.8, "r²SCAN-D4": 366.8, "ωB97M(2)": 402.7}, {"member": "Hf(NMe2)3(NEt2) (Z = NEt2, diethylamido)", "ωB97M-V": 398.1, "PBE0-D3(BJ)": 377.7, "r²SCAN-D4": 366.2, "ωB97M(2)": 399.5}, {"member": "Hf(NMe2)3(OH) (Z = OH, hydroxo)", "ωB97M-V": 389.5, "PBE0-D3(BJ)": 369.5, "r²SCAN-D4": 360.3, "ωB97M(2)": 393.6, "CCSD(T)": 392.9}, {"member": "Hf(NMe2)3(OMe) (Z = OMe, methoxo)", "ωB97M-V": 389.3, "PBE0-D3(BJ)": 369.7, "r²SCAN-D4": 360.5, "ωB97M(2)": 393.4, "CCSD(T)": 392.6}, {"member": "Hf(NMe2)3(OEt) (Z = OEt, ethoxo)", "ωB97M-V": 390.0, "PBE0-D3(BJ)": 370.6, "r²SCAN-D4": 361.6, "ωB97M(2)": 394.0, "CCSD(T)": 393.0}, {"member": "Hf(NMe2)3(OiPr) (Z = OiPr, isopropoxo)", "ωB97M-V": 391.0, "PBE0-D3(BJ)": 371.8, "r²SCAN-D4": 362.5, "ωB97M(2)": 394.8, "CCSD(T)": 393.9}, {"member": "Hf(NMe2)3(OtBu) (Z = OtBu, tert-butoxo)", "ωB97M-V": 391.3, "PBE0-D3(BJ)": 372.1, "r²SCAN-D4": 362.6, "ωB97M(2)": 394.8}, {"member": "Hf(NMe2)3(OSiH3) (Z = OSiH3, siloxo)", "ωB97M-V": 392.9, "PBE0-D3(BJ)": 373.6, "r²SCAN-D4": 364.2, "ωB97M(2)": 397.3, "CCSD(T)": 396.6}, {"member": "Hf(NMe2)3(acac) (Z = acac, acetylacetonato)", "ωB97M-V": 312.9, "PBE0-D3(BJ)": 282.8, "r²SCAN-D4": 273.0, "ωB97M(2)": 321.3}, {"member": "Hf(NMe2)3(Me-amd) (Z = Me-amd, N,N'-dimethylacetamidinato)", "ωB97M-V": 391.6, "PBE0-D3(BJ)": 368.7, "r²SCAN-D4": 360.5, "ωB97M(2)": 396.4}], "agreement": {"margin": 4.0, "all methods": {"on_each_member's_sign": {"agree": 22, "disagree": 0}, "on_each_pair's_order": {"agree": 167, "disagree": 0, "too_close_to_tell": 64}}, "PBE0-D3(BJ) against ωB97M-V": {"on_each_member's_sign": {"agree": 22, "disagree": 0}, "on_each_pair's_order": {"agree": 178, "disagree": 0, "too_close_to_tell": 53}, "mean_difference": -20.0, "mean_absolute_difference_as_percent_of_the_mean_size": 5.1, "mean_absolute_difference_in_changes_between_members_as_percent_of_their_mean_size": 12.8}, "r²SCAN-D4 against ωB97M-V": {"on_each_member's_sign": {"agree": 22, "disagree": 0}, "on_each_pair's_order": {"agree": 170, "disagree": 0, "too_close_to_tell": 61}, "mean_difference": -29.7, "mean_absolute_difference_as_percent_of_the_mean_size": 7.6, "mean_absolute_difference_in_changes_between_members_as_percent_of_their_mean_size": 15.0}, "ωB97M(2) against ωB97M-V": {"on_each_member's_sign": {"agree": 22, "disagree": 0}, "on_each_pair's_order": {"agree": 176, "disagree": 0, "too_close_to_tell": 55}, "mean_difference": 5.62, "mean_absolute_difference_as_percent_of_the_mean_size": 1.4, "mean_absolute_difference_in_changes_between_members_as_percent_of_their_mean_size": 12.9}, "CCSD(T) against ωB97M-V": {"on_each_member's_sign": {"agree": 16, "disagree": 0}, "on_each_pair's_order": {"agree": 88, "disagree": 0, "too_close_to_tell": 32}, "mean_difference": 4.85, "mean_absolute_difference_as_percent_of_the_mean_size": 1.2, "mean_absolute_difference_in_changes_between_members_as_percent_of_their_mean_size": 16.4}}}, {"quantity": "the length of the bond that breaks, in Å", "methods_and_checks": ["Relaxed in PBE0-D3(BJ), in the DFT code. On 33 measured gas-phase bond lengths, PBE0-D3(BJ) is off by a mean of 0.009 Å (0.5%), and passes the marks that were set beforehand."], "members": [{"member": "HfCp(NMe2)3 (Z = Cp)", "PBE0-D3(BJ)": 2.047}, {"member": "Hf(MeCp)(NMe2)3 (Z = MeCp, methylcyclopentadienyl)", "PBE0-D3(BJ)": 2.05}, {"member": "HfH(NMe2)3 (Z = H)", "PBE0-D3(BJ)": 2.016}, {"member": "HfEt(NMe2)3 (Z = Et)", "PBE0-D3(BJ)": 2.025}, {"member": "Hf(CF3)(NMe2)3 (Z = CF3, trifluoromethyl)", "PBE0-D3(BJ)": 2.009}, {"member": "Hf(SiH3)(NMe2)3 (Z = SiH3, silyl)", "PBE0-D3(BJ)": 2.011}, {"member": "HfF(NMe2)3 (Z = F)", "PBE0-D3(BJ)": 2.02}, {"member": "HfCl(NMe2)3 (Z = Cl)", "PBE0-D3(BJ)": 2.01}, {"member": "HfBr(NMe2)3 (Z = Br)", "PBE0-D3(BJ)": 2.007}, {"member": "HfI(NMe2)3 (Z = I)", "PBE0-D3(BJ)": 2.004}, {"member": "Hf(NH2)(NMe2)3 (Z = NH2, amido)", "PBE0-D3(BJ)": 2.036}, {"member": "Hf(NMe2)4 (Z = NMe2, dimethylamido)", "PBE0-D3(BJ)": 2.037}, {"member": "Hf(NMe2)3(NEtMe) (Z = NEtMe, ethylmethylamido)", "PBE0-D3(BJ)": 2.042}, {"member": "Hf(NMe2)3(NEt2) (Z = NEt2, diethylamido)", "PBE0-D3(BJ)": 2.043}, {"member": "Hf(NMe2)3(OH) (Z = OH, hydroxo)", "PBE0-D3(BJ)": 2.032}, {"member": "Hf(NMe2)3(OMe) (Z = OMe, methoxo)", "PBE0-D3(BJ)": 2.032}, {"member": "Hf(NMe2)3(OEt) (Z = OEt, ethoxo)", "PBE0-D3(BJ)": 2.035}, {"member": "Hf(NMe2)3(OiPr) (Z = OiPr, isopropoxo)", "PBE0-D3(BJ)": 2.034}, {"member": "Hf(NMe2)3(OtBu) (Z = OtBu, tert-butoxo)", "PBE0-D3(BJ)": 2.035}, {"member": "Hf(NMe2)3(OSiH3) (Z = OSiH3, siloxo)", "PBE0-D3(BJ)": 2.023}, {"member": "Hf(NMe2)3(acac) (Z = acac, acetylacetonato)", "PBE0-D3(BJ)": 2.046}, {"member": "Hf(NMe2)3(Me-amd) (Z = Me-amd, N,N'-dimethylacetamidinato)", "PBE0-D3(BJ)": 2.059}]}]}